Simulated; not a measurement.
{"formula": "Fr2TcCl6", "space_group": "Fm-3m", "property": "relaxed structure and formation energy", "method": {"name": "r²SCAN+rVV10", "program": "dft", "known_error": "On compounds with a large volume per atom in our tests, it missed measured formation enthalpies by 0.06 eV per atom and volumes by 1.7% on average."}, "notes": ["A learned potential took the relaxation's first steps, and DFT finished it. No distortion of lower symmetry was looked for, except any that an order of spins or orbitals brings, so the crystal may be unstable against one.", "The values with spin–orbit coupling rest on a further run, with no atom moved and the spins started along c. All the others leave it out.", "The hull is built from a list of measured and predicted phases of these elements, in the same method. Most of those were relaxed by a learned potential and then loosely by DFT, which in a few left the potential's cell as it was.", "The density takes Tc's mass number as 98.", "The formation energy is relative to bcc Fr (a calculated form, as the solid has never been made), hcp Tc and Cl₂ molecules.", "Our list of phases has no other structure of this formula, so none was compared.", "Nearly all the compounds of Fr from which the hull is built are copies of like elements' compounds, so a missing competing phase is likelier than usual.", "Its gap is called direct or indirect in the zone of the magnetic cell, which is twice as large as the crystal's primitive cell and folds its bands.", "Without a U, the gap in r²SCAN+rVV10 of a compound with moments on an open d shell can be several times too narrow.", "r²SCAN+rVV10 can choose the wrong magnetic order, or give one to a crystal that really has none."], "values": {"formation_energy_eV_per_atom": -1.762, "energy_above_hull_meV_per_atom": 0, "band_gap_eV": 2.11, "gap_is_direct": false, "least_direct_gap_eV": 2.16, "density_g_per_cm3": 4.57, "volume_Å3_per_atom": 30.55, "magnetic_order": "antiferromagnetic", "kind_of_order_is_decided_in_this_method": true, "net_moment_μB_per_formula_unit": 0.0, "formation_energy_with_spin_orbit_eV_per_atom": -1.761, "band_gap_with_spin_orbit_eV": 2.1, "dimensions_of_bonding": 3, "is_polar": false, "nearest_neighbours_Å": {"Tc–Cl": 2.37, "Fr–Cl": 3.66}, "neighbours": {"Fr": "12 Cl at 3.66 Å [FrCl₁₂ cuboctahedron]", "Tc": "6 Cl at 2.37 Å [TcCl₆ octahedron]", "Cl": "1 Tc at 2.37 Å and 4 Fr at 3.66 Å"}, "lowest_mixture_of_other_formulas": [{"formula": "TcCl4", "space_group": "Pbca", "share_of_atoms": 0.556, "formation_energy_eV_per_atom": -1.039, "structure_is_from": "the Materials Project"}, {"formula": "FrCl", "space_group": "Pm-3m", "share_of_atoms": 0.444, "formation_energy_eV_per_atom": -2.266, "structure_is_by_analogy": true}], "energy_above_that_mixture_meV_per_atom": -177}, "structure": {"cell": {"a": 10.322}, "sites": [["Fr", "8c", 0.25, 0.25, 0.25], ["Tc", "4a", 0, 0, 0], ["Cl", "24e", 0.2296, 0, 0]], "relaxed_in": "r²SCAN+rVV10", "before_relaxation": {"source": "a guess, made by putting other elements into another crystal's structure, with its cell estimated from like compounds, by learned potentials and a fit to DFT's volumes", "space_group": "Fm-3m", "cell": {"a": 10.338}, "sites": [["Fr", "8c", 0.25, 0.25, 0.25], ["Tc", "4a", 0, 0, 0], ["Cl", "24e", 0.2304, 0, 0]]}}, "notes_on_the_results": {"notes": ["The relaxed crystal is itself among the listed phases, one built by analogy with a form of Cs₂TcCl₆.", "Technetium and francium have no stable isotopes, so this crystal is radioactive."]}, "run_times": {"relaxation_and_ground_state": ["The learned potential PET-MAD, first guess at the structure, which DFT may not use (9 atoms): 17 s on 4 vCPUs (AMD EPYC).", "r²SCAN+rVV10 single point, 8 runs: from 8 s (9 atoms, 3×3×3 k-mesh, light settings) to 46 s (9 atoms, 4×4×4 k-mesh, spin-polarised) on 4 vCPUs (Intel Xeon), summing to 3.7 min.", "r²SCAN+rVV10 single point (18 atoms, 108 k-points, spin-polarised): 25 s on 16 vCPUs (AMD EPYC).", "r²SCAN+rVV10 relaxation (9 atoms, 4×4×4 k-mesh, spin-polarised, 4 steps): 32 s on 16 vCPUs (Intel Xeon).", "r²SCAN+rVV10 single point with band energies, 3 runs (18 atoms, spin-polarised): from 24 s (108 k-points, bands at 30 k-points) to 50 s (108 k-points, bands at 13 k-points) on 16 vCPUs, summing to 1.9 min.", "r²SCAN+rVV10+SOC single point with band energies (18 atoms, 18 k-points, bands at 10 k-points): 1.9 min on 16 vCPUs (AMD EPYC).", "Together these used 91 vCPU-minutes."]}}